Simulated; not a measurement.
{"formula": "Mn3Cr3Sb2O16", "space_group": "Cm", "property": "band gap and magnetic moments under pressure", "method": {"name": "r²SCAN+U (U = 1.7 eV on Mn and 1 eV on Cr), from cells of slightly less and more volume with the shape and atoms relaxed, at 0 K", "program": "dft", "known_error": "In our tests of r²SCAN on nine mostly stiff crystals without moments, the gap's dE/d ln V was on average 1.0 eV from the measured one and its dE/dP 7 meV per GPa, though a soft crystal's error per GPa can be many times that, and those tests say nothing of a magnet's slopes."}, "notes": ["The slopes leave out spin–orbit coupling, which can change them.", "The remaining notes are on the crystal's structure and ground state.", "In our tests on oxides, the gap in r²SCAN with a U missed measured ones by 0.5 eV on average, and was about as often too wide as too narrow.", "r²SCAN+U can choose the wrong magnetic order, or give one to a crystal that really has none."], "caution": "Some of these results are doubtful; see the notes after them.", "structure": {"cell": {"a": 10.054, "b": 5.785, "c": 9.126, "beta": 91.18}, "sites": [["Mn", "2a", 0, 0, 0], ["Mn", "4b", 0.0867, 0.2519, 0.496], ["Cr", "2a", 0.3395, 0, 0.4953], ["Cr", "4b", 0.2534, 0.2552, 0.9932], ["Sb", "2a", 0.5021, 0, 0.2172], ["Sb", "2a", 0.8371, 0, 0.7165], ["O", "2a", 0.0059, 0, 0.6073], ["O", "2a", 0.1645, 0, 0.3985], ["O", "2a", 0.1682, 0, 0.9082], ["O", "2a", 0.3343, 0, 0.1104], ["O", "2a", 0.511, 0, 0.6003], ["O", "2a", 0.6523, 0, 0.3752], ["O", "2a", 0.6905, 0, 0.8662], ["O", "2a", 0.8406, 0, 0.1019], ["O", "4b", 0.0863, 0.2492, 0.1081], ["O", "4b", 0.2521, 0.2469, 0.6092], ["O", "4b", 0.4133, 0.2819, 0.8732], ["O", "4b", 0.4348, 0.2243, 0.3712]], "relaxed_in": "r²SCAN+U (U = 1.7 eV on Mn and 1 eV on Cr)", "starting_structure": "a calculated one from the Materials Project"}, "values": {"gap_slope_with_pressure_meV_per_GPa": -15.0, "gap_slope_with_log_volume_eV": 2.1, "least_direct_gap_slope_with_log_volume_eV": -0.1, "log_moment_slope_with_log_volume": 0.4, "hydrostatic_bulk_modulus_GPa": 140}, "ground_state": {"method": "r²SCAN+U", "program": "dft", "energy_above_hull_meV_per_atom": 88, "band_gap_eV": 0.09, "band_gap_with_spin_orbit_eV": 0.09, "magnetic_order": "ferromagnetic", "kind_of_order_is_decided_in_this_method": false}, "notes_on_the_results": {"notes": ["With 1% less and more volume (steps of 0.01 in ln V), and the shape and atoms relaxed, in the same magnetic order, the pressure changes by +1.42 and −1.37 GPa, which is a bulk modulus of 140 GPa. Each 1% of volume changes a by 0.30%, b by 0.30% and c by 0.39%, and the angles too.", "The r²SCAN+U gap changes by −21 meV when squeezed and by +21 meV when stretched, so dE/d ln V is 2.10 eV and dE/dP is −15.0 meV per GPa.", "The least direct gap changes by +2 meV when squeezed and by 0 meV when stretched, so its dE/d ln V is −0.10 eV and its dE/dP is 0.7 meV per GPa. The two sides differ, so that slope is rough.", "The integral of the spin density's size, which is 0.79 μB per atom, changes by −0.39% when squeezed and by +0.41% when stretched, so d ln m/d ln V is 0.40. The net moment doesn't change.", "Its elastic constants didn't settle whether the structure is mechanically stable, and these results are for it with its symmetry kept.", "A slope of under 1 eV in the volume is within the method's error, so even its sign is unsure.", "The remaining notes are on the crystal's structure and ground state.", "The magnetic order is undecided, since the lowest states are too close to rank with confidence."]}, "run_times": {"this_property": ["r²SCAN+U relaxation in a fixed cell, 7 runs (24 atoms, 360 k-points, spin-polarised): from 1.9 min (2 steps) to 9.2 min (6 steps) on 16 vCPUs, summing to 40 min.", "r²SCAN+U single point with band energies, 3 runs (24 atoms, 360 k-points, spin-polarised): from 1.7 min (bands at 242 k-points) to 4.5 min (bands at 149 k-points) on 16 vCPUs, summing to 8.2 min.", "Together these used 13 vCPU-hours."]}}